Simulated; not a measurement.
{"material": "amorphous SiO₂/largely crystalline HfO₂ with an oxide layer of 75% Po and 25% Dy", "family": "dipole layers between amorphous silica and largely crystalline hafnia", "design": {"dopant": "Dy", "codopant": "Po", "share": 75}, "added_cations_1e14_per_cm2": {"Dy": 1.81, "Po": 5.44}, "method": "Learned potentials made this structure. NEP89 quenched the two films, and PET-MAD relaxed them, and then, with every mass set to 25 u, melted the middle of the stack at 5000 K, held it at 3200 K for 4.5 ps, cooled it to 1400 K in 9 ps and then to 100 K, and relaxed it. r²SCAN in our DFT code at 500 eV (PAW, Γ point, dipole correction) then relaxed it for up to 12 steps, towards 0.12 eV/Å. Atoms tagged 0 stayed where the potentials put them, and those tagged 2 moved as one body. The undoped stacks' and crystalline oxides' values were calculated beforehand in our DFT code, with the same PAW files. A threshold shift is the vacuum step of a blank, which is the same stack with a layer of HfO₂, less this stack's. The learned potential is poor for open 4f shells, so it melted Y in place of Dy, and only the DFT relaxation tells the two apart. There Dy is trivalent, with its 4f electrons held in the core, so their levels are left out of the gap.", "check_against_measurements": "This method missed its check: for six elements, differences between mean shifts were 0.32 V off, where 0.25 was allowed and predicting no change gives 0.44. That supports a large change's direction, and not its size. The other quantities are unchecked. Measured with Dy alone, in other stacks: about −0.25 V from a 1 nm cap, of which an unknown share reached the interface (Van Elshocht et al., Journal of Vacuum Science and Technology B 27, 209, 2009). No measured shift was compared for Po.", "limits": "There is no silicon channel, gate metal or fixed charge, and the layer was put at the interface by hand. The potentials have no explicit long-range electrostatics. PET-MAD's energies favour large dipoles more than r²SCAN's do, so it probably exaggerates differences between layers. The slab's free faces can set its gap. The melt's height is fixed by an assumed volume for each oxide, which the added thickness mostly repeats.", "note": "This is one small glass. Its step scatters from glass to glass by 0.6 to 1.2 V, depending on the layer, so only the mean of many is a prediction. A state's shares are as our DFT code divides it among the atoms, and another division would give other shares.", "caution": "Some of these results are doubtful; see the notes after them.", "zero_of_the_shifts": "The blank only adds HfO₂ to HfO₂, which should shift nothing, yet its vacuum step lies 0.26 ± 0.05 V from that of the stack with no layer, for an unknown cause. So the zero of these shifts is unsure by about that much, and those from the blank were mostly more negative than the measured ones.", "threshold_shift_of_all_cells_V": {"mean": -0.756, "standard_error": 0.068, "cells": 127, "mean_from_the_stack_with_no_layer": -0.495}, "r2SCAN": {"vacuum_step_hafnia_less_silica_eV": -0.109, "slab_gap_eV": 2.94, "highest_filled_state_shares": {"O": 0.9, "Si": 0.0, "Hf": 0.04, "Dy": 0.01, "Po": 0.05}, "lowest_empty_state_shares": {"O": 0.48, "Si": 0.03, "Hf": 0.03, "Dy": 0.01, "Po": 0.45}, "threshold_shift_V": -1.499, "largest_force_left_eV_per_angstrom": 0.332, "dopants": {"Dy": {"effective_coordination_number": 4.98, "oxygen_bond_angstrom": 2.255, "share_of_its_oxygens_on_Si": 0.67, "share_of_its_oxygens_on_Hf": 0.33}, "Po": {"effective_coordination_number": 4.16, "oxygen_bond_angstrom": 2.114, "share_of_its_oxygens_on_Si": 0.41, "share_of_its_oxygens_on_Hf": 0.67}}, "Si_O_Si_bridges": 39, "oxygens_on_one_Si": 18, "O_O_bonds": 0}, "structure_from_the_learned_potentials": {"cell_angstrom": [10.5, 10.5, 29.0], "elements": "O O O Si O Si O Si O O O Si Si O Si O Si O O Si O O O Si Si O O O Si Si O Si O Si O Si O Si O Si O O Si O Si O O O O Si O O O O O O O O O O Si O Si O Si O O O O O Si O Hf Hf O Hf O O O O O O Hf O Hf Hf O Hf O Hf O O O O O Hf Hf Hf O O Hf O Hf O O O O Hf Hf O O O Hf O O O Hf O O Hf O O O Hf O O O O O O Hf O Hf O O O Hf O O Hf O O Hf O O Dy Po Po Po Dy O O O O O O O Po O O Po O O O O O Po", "tags": "11101001101000111110100100000011100101010110010010110101001111001000111022211212212212111122111211121212112121212212112221222121211121221212122111111111111111111111111", "positions_angstrom": [[2.531, 5.916, 9.817], [10.073, 7.854, 11.924], [4.754, 0.408, 9.804], [3.048, 6.274, 8.36], [8.096, 6.198, 11.578], [3.704, 4.766, 5.894], [3.866, 1.414, 7.405], [3.503, 10.499, 10.843], [6.2, 8.616, 16.035], [5.513, 8.206, 5.28], [6.108, 1.624, 12.299], [8.765, 9.824, 6.212], [5.03, 0.634, 8.222], [2.208, 0.648, 5.456], [7.618, 1.622, 18.817], [6.364, 8.575, 9.755], [5.702, 7.363, 8.936], [8.854, 10.25, 11.798], [8.251, 1.318, 9.791], [8.962, 6.721, 6.404], [0.914, 4.552, 15.448], [8.94, 5.704, 7.683], [10.147, 10.12, 5.368], [0.298, 5.956, 14.87], [7.987, 1.631, 8.199], [7.657, 6.452, 5.433], [0.04, 3.918, 8.84], [5.44, 9.821, 7.33], [5.764, 9.775, 5.723], [8.961, 4.293, 8.48], [4.188, 9.338, 11.733], [9.638, 6.282, 12.034], [1.353, 1.658, 8.87], [3.611, 1.467, 5.804], [2.461, 5.691, 5.291], [7.05, 5.23, 10.77], [8.666, 0.412, 7.402], [9.492, 0.716, 10.622], [1.766, 6.825, 7.538], [1.19, 0.027, 8.915], [6.324, 6.992, 7.477], [8.004, 4.348, 9.774], [1.773, 5.268, 11.073], [6.371, 1.542, 8.272], [6.106, 6.777, 5.872], [3.182, 1.301, 11.704], [8.414, 3.063, 7.55], [5.112, 5.533, 5.468], [2.364, 9.92, 9.851], [1.471, 6.856, 5.929], [0.157, 5.547, 11.021], [10.327, 10.189, 9.711], [4.819, 0.511, 5.128], [4.243, 3.471, 13.868], [8.879, 8.308, 6.808], [5.959, 6.038, 9.884], [3.632, 4.993, 7.515], [3.628, 3.132, 5.482], [9.75, 6.597, 16.01], [10.377, 2.033, 10.98], [9.691, 9.181, 12.802], [9.916, 5.706, 13.52], [1.202, 9.896, 5.874], [1.726, 8.403, 5.395], [6.88, 1.392, 13.778], [1.096, 9.805, 7.479], [4.09, 7.516, 8.558], [7.354, 10.024, 5.396], [6.079, 1.97, 15.022], [1.884, 3.649, 10.728], [0.783, 2.843, 9.847], [10.402, 6.494, 5.662], [3.924, 9.473, 23.438], [9.181, 9.468, 23.45], [5.071, 0.72, 23.872], [5.632, 7.568, 17.809], [10.022, 9.294, 18.203], [0.145, 2.468, 22.054], [2.453, 5.763, 12.424], [5.396, 5.972, 22.053], [5.067, 4.223, 23.867], [4.545, 6.298, 19.001], [3.92, 5.97, 23.438], [7.927, 2.469, 21.867], [2.351, 10.427, 15.845], [1.262, 0.72, 22.336], [6.686, 4.501, 20.233], [0.277, 0.747, 18.101], [10.041, 2.43, 17.142], [7.831, 6.013, 19.725], [0.148, 9.47, 22.055], [7.922, 5.972, 21.867], [3.882, 0.745, 19.917], [6.584, 0.942, 19.959], [6.711, 7.699, 20.153], [1.257, 7.719, 22.332], [2.76, 5.847, 19.703], [5.152, 0.459, 18.356], [2.054, 9.933, 17.807], [2.631, 0.725, 23.811], [4.316, 2.378, 15.814], [10.324, 7.715, 23.865], [8.092, 5.341, 16.36], [5.067, 7.721, 23.869], [2.928, 4.362, 18.12], [9.44, 7.47, 19.98], [7.885, 0.721, 23.829], [10.196, 7.278, 18.008], [3.922, 2.47, 23.44], [9.115, 1.206, 19.242], [2.67, 5.967, 21.849], [4.534, 2.404, 18.038], [1.258, 4.218, 22.333], [2.676, 9.481, 21.85], [1.292, 0.546, 20.125], [5.402, 9.473, 22.059], [5.377, 4.244, 18.614], [6.749, 6.001, 15.01], [2.627, 4.222, 23.806], [9.179, 2.466, 23.45], [0.142, 5.967, 22.05], [4.573, 9.057, 18.706], [7.882, 7.721, 23.824], [6.512, 4.221, 22.349], [10.324, 4.217, 23.868], [1.366, 7.16, 14.647], [2.674, 2.468, 21.849], [1.446, 4.167, 20.17], [2.628, 7.722, 23.801], [2.474, 1.824, 15.231], [2.657, 9.572, 19.71], [0.655, 9.76, 13.181], [9.176, 5.966, 23.449], [7.128, 0.445, 17.658], [7.881, 4.22, 23.823], [7.931, 9.478, 21.868], [2.959, 2.584, 19.753], [10.328, 0.718, 23.87], [4.323, 6.984, 16.414], [6.516, 0.722, 22.353], [4.915, 4.293, 16.333], [5.401, 2.471, 22.06], [6.512, 7.722, 22.35], [8.694, 3.871, 15.437], [0.363, 0.322, 16.007], [6.312, 9.839, 11.436], [4.777, 5.752, 14.924], [4.539, 3.068, 11.956], [0.896, 4.074, 17.764], [10.216, 2.376, 15.026], [6.281, 4.334, 11.86], [8.748, 8.631, 13.974], [7.132, 3.024, 18.237], [6.671, 5.697, 17.88], [4.141, 4.094, 20.231], [1.942, 7.744, 20.206], [9.193, 5.472, 18.276], [7.753, 9.69, 15.551], [6.638, 10.23, 13.8], [3.086, 9.163, 14.471], [2.17, 8.172, 13.023], [1.395, 6.401, 18.156], [8.469, 1.533, 13.937], [4.28, 0.421, 16.49], [1.765, 2.172, 18.148], [7.844, 7.904, 17.909], [8.288, 9.201, 19.578]]}, "structure_after_r2SCAN": {"cell_angstrom": [10.5, 10.5, 29.0], "elements": "O O O Si O Si O Si O O O Si Si O Si O Si O O Si O O O Si Si O O O Si Si O Si O Si O Si O Si O Si O O Si O Si O O O O Si O O O O O O O O O O Si O Si O Si O O O O O Si O Hf Hf O Hf O O O O O O Hf O Hf Hf O Hf O Hf O O O O O Hf Hf Hf O O Hf O Hf O O O O Hf Hf O O O Hf O O O Hf O O Hf O O O Hf O O O O O O Hf O Hf O O O Hf O O Hf O O Hf O O Dy Po Po Po Dy O O O O O O O Po O O Po O O O O O Po", "tags": "11101001101000111110100100000011100101010110010010110101001111001000111022211212212212111122111211121212112121212212112221222121211121221212122111111111111111111111111", "positions_angstrom": [[2.574, 5.868, 9.813], [9.968, 7.936, 11.89], [4.723, 0.377, 9.782], [3.048, 6.274, 8.36], [7.993, 6.294, 11.411], [3.704, 4.766, 5.894], [3.866, 1.414, 7.405], [3.462, 10.466, 10.815], [5.731, 8.81, 15.828], [5.513, 8.206, 5.28], [6.06, 1.612, 12.11], [8.765, 9.824, 6.212], [5.03, 0.634, 8.222], [2.208, 0.648, 5.456], [7.361, 1.83, 18.348], [6.361, 8.533, 9.752], [5.69, 7.346, 8.927], [8.733, 10.27, 11.754], [8.258, 1.368, 9.774], [8.962, 6.721, 6.404], [0.755, 4.583, 15.219], [8.94, 5.704, 7.683], [10.147, 10.12, 5.368], [-0.017, 5.934, 14.71], [7.987, 1.631, 8.199], [7.657, 6.452, 5.433], [0.04, 3.918, 8.84], [5.44, 9.821, 7.33], [5.764, 9.775, 5.723], [8.961, 4.293, 8.48], [4.125, 9.314, 11.71], [9.533, 6.366, 11.863], [1.345, 1.656, 8.916], [3.611, 1.467, 5.804], [2.461, 5.691, 5.291], [6.988, 5.22, 10.709], [8.666, 0.412, 7.402], [9.448, 0.719, 10.626], [1.766, 6.825, 7.538], [1.159, 0.021, 8.924], [6.324, 6.992, 7.477], [7.988, 4.333, 9.762], [1.681, 5.344, 11.038], [6.371, 1.542, 8.272], [6.106, 6.777, 5.872], [3.124, 1.304, 11.612], [8.414, 3.063, 7.55], [5.112, 5.533, 5.468], [2.323, 9.871, 9.833], [1.471, 6.856, 5.929], [0.095, 5.711, 10.83], [10.292, 10.196, 9.717], [4.819, 0.511, 5.128], [4.01, 3.54, 13.541], [8.879, 8.308, 6.808], [5.878, 5.973, 9.804], [3.632, 4.993, 7.515], [3.628, 3.132, 5.482], [9.41, 6.408, 15.869], [10.35, 2.023, 11.006], [9.518, 9.225, 12.817], [9.765, 5.661, 13.282], [1.202, 9.896, 5.874], [1.726, 8.403, 5.395], [6.733, 1.379, 13.646], [1.096, 9.805, 7.479], [4.09, 7.516, 8.558], [7.354, 10.024, 5.396], [5.832, 2.077, 14.749], [1.781, 3.702, 10.803], [0.752, 2.845, 9.88], [10.402, 6.494, 5.662], [3.551, 9.594, 23.149], [8.808, 9.589, 23.161], [4.698, 0.841, 23.583], [5.352, 7.729, 17.596], [9.81, 9.398, 18.018], [-0.228, 2.589, 21.765], [2.272, 5.921, 12.398], [5.023, 6.093, 21.764], [4.694, 4.344, 23.578], [4.176, 6.489, 18.782], [3.547, 6.09, 23.148], [7.554, 2.589, 21.578], [2.097, 10.532, 15.59], [0.889, 0.841, 22.047], [6.331, 4.522, 19.924], [0.032, 0.886, 17.836], [9.78, 2.595, 16.88], [7.512, 6.054, 19.514], [-0.226, 9.591, 21.766], [7.549, 6.093, 21.578], [3.582, 0.893, 19.649], [6.287, 1.261, 19.498], [6.434, 7.822, 19.79], [0.884, 7.84, 22.043], [2.389, 6.002, 19.445], [4.845, 0.637, 18.085], [1.811, 10.056, 17.54], [2.258, 0.846, 23.522], [4.043, 2.514, 15.496], [9.951, 7.835, 23.576], [7.8, 4.88, 16.34], [4.693, 7.841, 23.58], [2.703, 4.537, 17.831], [9.082, 7.578, 19.672], [7.512, 0.841, 23.54], [9.844, 7.365, 17.71], [3.548, 2.59, 23.151], [8.79, 1.295, 18.867], [2.297, 6.087, 21.56], [4.315, 2.589, 17.779], [0.885, 4.339, 22.044], [2.303, 9.602, 21.561], [0.984, 0.682, 19.831], [5.029, 9.594, 21.77], [4.945, 4.502, 18.351], [6.718, 6.063, 15.05], [2.254, 4.342, 23.517], [8.806, 2.587, 23.161], [-0.231, 6.088, 21.761], [4.282, 9.224, 18.481], [7.508, 7.842, 23.534], [6.139, 4.342, 22.06], [9.951, 4.338, 23.579], [0.953, 7.248, 14.534], [2.301, 2.589, 21.56], [1.095, 4.287, 19.844], [2.255, 7.843, 23.512], [2.187, 1.926, 14.907], [2.376, 9.69, 19.441], [0.476, 9.837, 13.178], [8.803, 6.087, 23.16], [6.81, 0.675, 17.219], [7.508, 4.34, 23.534], [7.558, 9.599, 21.578], [2.653, 2.715, 19.496], [9.955, 0.838, 23.581], [4.087, 6.957, 16.209], [6.143, 0.842, 22.064], [4.799, 4.37, 16.039], [5.028, 2.591, 21.77], [6.138, 7.842, 22.061], [8.562, 3.898, 14.952], [0.11, 0.424, 15.794], [6.237, 9.801, 11.449], [4.788, 5.897, 14.716], [4.518, 3.02, 11.738], [0.676, 4.207, 17.467], [10.095, 2.4, 14.749], [6.202, 4.359, 11.803], [8.539, 8.644, 13.92], [7.068, 3.299, 17.697], [6.378, 5.913, 17.744], [3.78, 4.259, 20.004], [1.584, 7.884, 19.919], [8.917, 5.503, 18.143], [7.458, 9.66, 15.527], [6.433, 10.24, 13.693], [2.891, 9.104, 14.416], [1.899, 8.196, 12.988], [1.053, 6.513, 17.857], [8.313, 1.458, 13.842], [3.987, 0.609, 16.211], [1.559, 2.292, 17.812], [7.58, 8.262, 17.492], [8.054, 9.341, 19.323]]}, "notes_on_the_results": {"known_limit": "Where our DFT code holds a lanthanide's 4f shell in the core, it uses pslibrary's PAW files with an added f projector. That projector was set by agreement with VASP, so a repeat in VASP isn't wholly independent. "}, "run_times": ["melt and quench of 2 cells with the learned potential PET-MAD, 64 runs (167 atoms): 2,096 to 4,806 s each on 4 vCPUs (AMD EPYC, Intel Xeon).", "r²SCAN relaxation in our DFT code, 128 runs (167 atoms): 538 to 2,374 s each on 16 vCPUs (AMD EPYC, Intel Xeon).", "HSE06 single point in our DFT code, 4 runs (167 atoms): 766 to 1,958 s each on 16 vCPUs (AMD EPYC, Intel Xeon)."]}